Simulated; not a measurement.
{"formula": "V2O3", "space_group": "R-3c", "property": "sound speeds, the Debye temperature, and rough estimates of the thermal conductivity", "method": {"name": "Christoffel's equation for sound, starting from the crystal as relaxed in r²SCAN", "program": "dft", "run_in": "r²SCAN", "by_quantity": ["Debye temperature, longitudinal speed of sound, transverse speed of sound: r²SCAN, from the elastic constants"], "in_general": "The elastic constants, from strained cells in the ground state's own method, give the speeds and the Debye temperature. Cahill's model gives the conductivity of a glass, and Slack's formula a rough one for the crystal, with no scattering calculated and the anharmonicity guessed from Poisson's ratio. In our test on 51 measured crystals, with r²SCAN's elastic constants, Slack's was typically off by a factor of 2.6, either way. The ground state's own program gives the stresses. Our own scripts fit the elastic constants to them, and apply the published formulas.", "caveats": ["The ground state's runs didn't search the filling of the open d or f shell, so a state of lower energy, perhaps with a gap, may have been missed."]}, "values": {"longitudinal_sound_speed_of_a_polycrystal_in_km/s": 7.97, "shear_sound_speed_of_a_polycrystal_in_km/s": 4.25, "Debye_mean_of_the_sound_speeds_in_km/s": 4.74, "highest_sound_speed_in_any_direction_in_km/s": 8.43, "lowest_sound_speed_in_any_direction_in_km/s": 3.88, "acoustic_impedance_of_a_polycrystal_in_MRayl": 40.1, "Debye_temperature_from_the_elastic_constants_in_K": 657, "least_lattice_thermal_conductivity_at_300_K_by_Cahill's_model_in_W/(m_K)": 1.47, "lattice_thermal_conductivity_at_300_K_by_Slack's_formula_in_W/(m_K)": null}, "structure": {"cell": {"a": 4.958, "c": 13.96}, "sites": [["V", "12c", 0, 0, 0.1539], ["O", "18e", 0.3124, 0, 0.25]], "relaxed_in": "r²SCAN", "starting_structure": "a measured one from the Crystallography Open Database"}, "notes_on_the_results": {"notes": ["Sound, from the elastic constants by the DFT code's r²SCAN: in a polycrystal 7.97 km/s lengthwise and 4.25 in shear, from a bulk modulus of 198 GPa, a shear modulus of 90.9 GPa and a density of 5.02 g/cm³. Its acoustic impedance is 40.1 MRayl.", "The three waves' speeds in km/s are 7.74, 4.75 and 3.88 along a; 8.40, 4.38 and 4.38 along c. Over all directions they range from 3.88 to 8.43.", "Debye temperature: 657 K, from a mean speed of 4.74 km/s, which is over the single crystal's directions and weights the slowest waves most.", "Cahill's model gives 1.47 W/(m K) at 300 K for the conductivity that its lattice would have as a glass, which is roughly the least that it could have.", "In r²SCAN it is a metal, whose electrons carry and scatter heat, so Slack's estimate is left out."]}, "run_times": {"this_calculation": ["r²SCAN relaxation in a fixed cell for the elastic constants, 9 runs (20 atoms, 770 k-points, spin-polarised): from 4.4 min (4 steps) to 28 min (7 steps) on 16 vCPUs (AMD EPYC), summing to 1.7 h."]}}